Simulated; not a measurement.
{"formula": "Au5Zn2Al", "space_group": "Pbam", "property": "electric field gradients and quadrupole couplings", "method": {"name": "r²SCAN", "program": "dft", "known_error": "These runs use's own PAW data, which differ from the ground state's."}, "notes": ["The gradients are for atoms at rest. Vzz is the tensor's principal value of largest size. A coupling is the size of eQVzz/h, for the isotope's tabulated quadrupole moment Q (Stone, IAEA, INDC(NDS)-0833, 2021). A site's number counts its element's sites in the structure's order.", "Spin–orbit coupling is left out, which can move the gradients at and beside Au. In our tests it moved some heavy elements' by next to nothing, and Bi's in Bi₂Se₃ by over half."], "caution": "Some of these results are doubtful; see the notes after them.", "structure": {"cell": {"a": 5.592, "b": 10.968, "c": 4.238}, "sites": [["Au", "2a", 0, 0, 0], ["Au", "4g", 0.0904, 0.2664, 0], ["Au", "4h", 0.1836, 0.6039, 0.5], ["Zn", "4h", 0.1663, 0.8597, 0.5], ["Al", "2c", 0, 0.5, 0]], "relaxed_in": "r²SCAN", "starting_structure": "a calculated one from the Alexandria database"}, "values": {"sites": {"Au1": {"Vzz_1e21_V_per_m2": 9.13, "asymmetry": 0.28, "Vzz_axis": "at 53° to its shortest bond (to Zn)", "isotope": "197Au", "quadrupole_coupling_size_MHz": 121, "highest_NQR_line_MHz": 61.2}, "Au2": {"Vzz_1e21_V_per_m2": -9.44, "asymmetry": 0.3, "Vzz_axis": "along a (towards a neighbouring Au)", "isotope": "197Au", "quadrupole_coupling_size_MHz": 125, "highest_NQR_line_MHz": 63.3}, "Au3": {"Vzz_1e21_V_per_m2": 2.8, "asymmetry": 0.22, "Vzz_axis": "at 55° to its shortest bond (to Al)", "isotope": "197Au", "quadrupole_coupling_size_MHz": 37.0, "highest_NQR_line_MHz": 18.7}, "Zn": {"Vzz_1e21_V_per_m2": 1.68, "asymmetry": 0.3, "isotope": "67Zn", "quadrupole_coupling_size_MHz": 4.96, "highest_NQR_line_MHz": 1.46}, "Al": {"Vzz_1e21_V_per_m2": 1.4, "asymmetry": 0.03, "isotope": "27Al", "quadrupole_coupling_size_MHz": 4.95, "highest_NQR_line_MHz": 1.49}}}, "ground_state": {"method": "r²SCAN", "program": "dft", "energy_above_hull_meV_per_atom": 18, "magnetic_order": "none"}, "notes_on_the_results": {"notes": ["At Au3, a coarser mesh of k-points changes the gradient by 12%.", "By Löwdin's projections in the DFT code, Au1's d orbitals hold 9.74 electrons, and dxy + dx²−y² − (dxz + dyz)/2 − dz² is +0.01, with z along the axis of Vzz; Au2's d orbitals hold 9.74 electrons, and dxy + dx²−y² − (dxz + dyz)/2 − dz² is −0.01, with z along the axis of Vzz; Au3's d orbitals hold 9.72 electrons, and dxy + dx²−y² − (dxz + dyz)/2 − dz² is 0.00, with z along the axis of Vzz. These counts move charge from anions to cations, so they compare only between sites with like neighbours, and to about 0.03 electron. A positive imbalance makes Vzz more positive, but uneven p orbitals, which aren't counted, often outweigh it.", "The gradient at Au1, Au2 and Au3 is less sure than the known error says. Those of linear gold(I) were 11 to 38% too small, and those of square-planar gold(III) up to 1.9 mm/s off, most of all where the measured one is near zero.", "At Zn and Al, a coarser mesh of k-points may change the gradient by up to a quarter, or by 0.04 × 10²¹ V/m² where it is small."]}, "run_times": {"this_property": ["r²SCAN single point with electric field gradients (16 atoms, 704 k-points): 82 s on 4 vCPUs (Intel Xeon).", "r²SCAN single point with electric field gradients on a coarser k-mesh as a check (16 atoms, 378 k-points): 1.9 min on 4 vCPUs (Intel Xeon).", "r²SCAN single point (16 atoms, 378 k-points): 35 s on 16 vCPUs (Intel Xeon).", "Together these used 22 vCPU-minutes."]}}